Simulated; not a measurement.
{"material": "amorphous Hf₇₆Al₁₉Nb₅ oxide", "family": "amorphous high-κ oxides", "design": {"base": "Hf", "second": "Nb", "second_percent": 5, "third": "Al", "third_percent": 19, "fourth": null, "fourth_percent": 0, "nitrogen": 0}, "nominal_atomic_percent": {"Al": 6.48, "Hf": 25.94, "Nb": 1.71, "O": 65.87}, "method": "One cell of this glass, which learned potentials quenched from the melt and DFT then relaxed. One cell's values scatter about the glass's. Springs kept the hot anions from pairing. So fast a quench leaves more disorder than a real glass has, and the composition may really crystallise or unmix. VASP then calculated the cells in r²SCAN+rVV10 at one k-point, without spin. A cell counts as relaxed if no force is over 0.15 eV/Å. A learned potential proposes how the ions follow a strain or a field, and directions in which it slides are pinned. That can leave one cell's modulus a fifth too high. The moduli are Voigt's averages, an upper bound. Neighbours are counted within 1.32 times the cation's usual distance to its three nearest anions, and their means are over the cations. The mean bond length averages each kind of bond's median. The formation energy is from the elements' crystals and molecules, whose runs had their own cutoff and k-meshes, with no correction. The electrons' responses are plain r²SCAN's. The spectrum is of independent electrons on a finer mesh, with the empty bands raised by HSE06's shift. Tauc's line is fitted where α is 30,000 to 200,000 per cm, and no gap is given where it ends well below the cells' lowest transitions. The index is at 633 nm, from ε∞ in a finite field, with that spectrum's dispersion.", "check_against_measurements": {"summary": "Against measurements on dense films and bulk glasses of oxides and oxynitrides, this method's mean error, and its root-mean-square error in a change, were: density 1% low and 5% (45 cases); Young's modulus 18% low and 21% (29 cases); index 1% high and 3% (34 cases); dielectric constant κ 3% low and 37% (76 cases); Tauc gap 13% low and 23% (31 cases, and 1 with no value). Over amorphous materials of all sorts, they were 1% high and 2% for 50 bond lengths, and 1% high and 13% for 53 coordination numbers. No formation energy or thermal conductivity was compared.", "properties": {"density": {"bar": "met", "least_change_taken_as_resolved": "12%"}, "Young's modulus": {"bar": "missed, with an error in a change of 21% (23% among films), against a bar of 11% and 64% for predicting no change", "least_change_taken_as_resolved": "26%"}, "refractive index": {"bar": "missed, with an error in a change of 4.1% among films, against a bar of 3.5% and 19% for predicting no change", "least_change_taken_as_resolved": "7%"}, "dielectric constant κ": {"bar": "missed, with an error in a change of 37% (45% among films), against a bar of 15% and 90% for predicting no change", "least_change_taken_as_resolved": "57%"}, "Tauc gap": {"bar": "missed, with an error in a change of 23%, against a bar of 9% and 39% for predicting no change", "least_change_taken_as_resolved": "26%"}, "mean bond length": {"bar": "missed, with an error in a change of 2.7% among films, against a bar of 2% and 22% for predicting no change", "least_change_taken_as_resolved": "4%"}, "mean coordination number": {"bar": "missed, with an error in a change of 13% (15% among films), against a bar of 10% and 69% for predicting no change", "least_change_taken_as_resolved": "17%"}}}, "atoms_in_the_cell": {"Al": 6, "Hf": 26, "Nb": 2, "O": 66}, "density_g_per_cm3": 8.583, "youngs_modulus_gpa": 131.96, "mean_coordination": 6.147, "mean_bond_length_angstrom": 2.07, "formation_energy_ev_per_atom": -3.582, "static_dielectric_constant": 20.305, "refractive_index": 2.087, "tauc_gap_ev": 4.383, "bulk_modulus_gpa": 137.22, "shear_modulus_gpa": 49.249, "electronic_dielectric_constant": 4.224, "hse06_gap_between_levels_at_gamma_ev": 4.306, "failures": [], "structure_from_the_learned_potential": {"cubic_cell_side_angstrom": 10.554, "positions_angstrom": {"Al": [[2.244, 2.474, 4.687], [3.915, 1.508, 9.643], [9.481, 0.924, 2.113], [1.58, 0.29, 6.867], [5.328, 7.025, 3.207], [9.017, 6.238, 3.886]], "Hf": [[9.856, 0.908, 9.358], [6.624, 1.571, 4.201], [2.218, 6.46, 3.903], [6.891, 7.946, 5.878], [9.174, 0.127, 5.797], [6.234, 7.43, 0.252], [0.378, 9.07, 0.673], [10.048, 8.245, 7.757], [7.036, 2.478, 1.061], [7.661, 2.66, 7.113], [0.428, 9.011, 3.854], [4.277, 4.112, 2.246], [2.159, 1.179, 1.679], [9.13, 5.62, 0.485], [6.774, 10.113, 8.474], [9.747, 3.414, 3.58], [5.055, 4.472, 9.297], [5.09, 10.148, 1.154], [4.426, 1.299, 6.796], [3.062, 9.401, 8.868], [2.924, 6.97, 0.945], [7.757, 5.754, 7.867], [0.051, 5.017, 6.233], [3.769, 9.584, 4.489], [4.851, 4.641, 5.73], [2.662, 6.194, 7.723]], "Nb": [[7.765, 8.943, 2.832], [1.442, 3.892, 9.711]], "O": [[8.014, 1.356, 8.621], [7.955, 4.109, 0.304], [9.325, 7.954, 3.504], [0.75, 0.45, 0.187], [3.141, 5.492, 9.818], [9.073, 6.632, 9.155], [4.323, 8.364, 0.159], [8.04, 7.187, 1.17], [0.052, 2.767, 9.556], [1.283, 9.375, 7.898], [8.729, 7.0, 6.511], [0.547, 5.212, 0.091], [7.213, 6.988, 3.793], [2.81, 5.708, 5.657], [2.129, 8.384, 4.688], [4.763, 5.358, 3.835], [5.066, 6.151, 1.444], [7.52, 9.647, 4.688], [3.641, 7.793, 7.998], [6.479, 0.892, 6.782], [9.153, 9.658, 1.671], [2.578, 5.292, 2.209], [9.457, 5.102, 2.485], [1.765, 0.84, 5.13], [5.285, 3.732, 0.576], [2.936, 2.657, 3.008], [6.38, 5.971, 6.27], [5.567, 1.316, 0.226], [8.499, 2.021, 5.297], [8.708, 1.349, 0.517], [6.212, 8.413, 7.634], [1.227, 10.076, 2.344], [8.29, 2.247, 2.803], [9.103, 4.226, 7.385], [1.077, 7.572, 2.063], [4.596, 2.662, 8.502], [10.402, 0.941, 7.257], [8.396, 9.488, 7.249], [5.985, 8.459, 2.191], [0.71, 6.666, 7.291], [1.83, 8.152, 10.161], [10.445, 9.14, 5.814], [5.141, 8.151, 4.772], [3.748, 0.001, 2.62], [6.293, 6.142, 9.331], [0.318, 2.125, 2.338], [9.751, 9.348, 9.524], [6.694, 9.368, 10.354], [4.807, 0.07, 8.633], [3.29, 0.177, 0.142], [5.855, 2.857, 2.858], [1.469, 4.323, 7.866], [6.735, 3.998, 8.213], [2.607, 1.08, 8.175], [4.908, 0.748, 4.794], [0.788, 3.521, 4.923], [9.746, 0.163, 3.831], [2.722, 2.69, 0.105], [0.307, 6.285, 4.533], [3.549, 2.943, 5.781], [3.426, 10.072, 6.464], [4.286, 5.075, 7.553], [3.604, 7.647, 2.829], [8.947, 4.746, 4.901], [6.748, 0.233, 2.488], [6.184, 3.12, 5.644]]}}, "structure_relaxed_by_dft": {"cubic_cell_side_angstrom": 10.535, "positions_angstrom": {"Al": [[2.232, 2.476, 4.678], [3.907, 1.508, 9.621], [9.462, 0.921, 2.099], [1.568, 0.292, 6.843], [5.32, 7.006, 3.207], [8.989, 6.219, 3.871]], "Hf": [[9.854, 0.93, 9.34], [6.612, 1.558, 4.196], [2.224, 6.436, 3.893], [6.884, 7.926, 5.88], [9.145, 0.129, 5.782], [6.221, 7.409, 0.255], [0.372, 9.055, 0.659], [10.026, 8.236, 7.752], [7.015, 2.469, 1.055], [7.665, 2.667, 7.098], [0.426, 8.977, 3.85], [4.283, 4.106, 2.231], [2.152, 1.175, 1.688], [9.128, 5.606, 0.512], [6.777, 10.092, 8.464], [9.696, 3.37, 3.626], [5.047, 4.456, 9.272], [5.077, 10.123, 1.14], [4.427, 1.293, 6.774], [3.058, 9.39, 8.841], [2.903, 6.957, 0.939], [7.746, 5.747, 7.867], [0.054, 5.037, 6.22], [3.763, 9.554, 4.472], [4.851, 4.626, 5.727], [2.662, 6.196, 7.712]], "Nb": [[7.755, 8.937, 2.819], [1.456, 3.914, 9.71]], "O": [[8.006, 1.35, 8.593], [7.955, 4.099, 0.289], [9.293, 7.938, 3.517], [0.747, 0.459, 0.191], [3.148, 5.484, 9.805], [9.069, 6.634, 9.148], [4.31, 8.338, 0.157], [8.029, 7.182, 1.177], [0.061, 2.789, 9.573], [1.27, 9.371, 7.892], [8.728, 6.982, 6.495], [0.572, 5.253, 0.106], [7.189, 6.968, 3.778], [2.8, 5.69, 5.657], [2.129, 8.361, 4.676], [4.738, 5.349, 3.839], [5.075, 6.128, 1.459], [7.478, 9.633, 4.681], [3.66, 7.787, 7.972], [6.497, 0.876, 6.743], [9.116, 9.636, 1.635], [2.571, 5.281, 2.198], [9.424, 5.073, 2.495], [1.732, 0.841, 5.105], [5.297, 3.721, 0.567], [2.926, 2.658, 3.008], [6.381, 5.95, 6.259], [5.549, 1.31, 0.203], [8.524, 2.049, 5.263], [8.692, 1.349, 0.505], [6.241, 8.348, 7.67], [1.198, 10.061, 2.341], [8.255, 2.231, 2.785], [9.093, 4.226, 7.376], [1.06, 7.566, 2.063], [4.601, 2.645, 8.468], [10.38, 0.952, 7.245], [8.373, 9.455, 7.214], [5.966, 8.443, 2.194], [0.716, 6.676, 7.28], [1.822, 8.134, 10.133], [10.437, 9.149, 5.809], [5.127, 8.12, 4.777], [3.727, 10.525, 2.609], [6.286, 6.108, 9.329], [0.311, 2.114, 2.362], [9.717, 9.351, 9.502], [6.675, 9.351, 10.346], [4.811, 0.057, 8.595], [3.28, 0.172, 0.131], [5.833, 2.849, 2.855], [1.468, 4.336, 7.869], [6.715, 3.989, 8.18], [2.607, 1.08, 8.161], [4.9, 0.728, 4.777], [0.792, 3.532, 4.927], [9.665, 0.128, 3.797], [2.737, 2.696, 0.113], [0.305, 6.299, 4.519], [3.546, 2.931, 5.768], [3.402, 10.058, 6.446], [4.278, 5.067, 7.541], [3.598, 7.633, 2.82], [8.93, 4.752, 4.909], [6.724, 0.236, 2.461], [6.177, 3.094, 5.634]]}}, "run_times": ["melt and quench on the learned potential PET-MAD-S 1.6 (with VASP's single points, to correct its pressure), 6 runs (97 to 100 atoms): 3,635 to 7,437 s each on 4 vCPUs (AMD EPYC, Intel Xeon).", "r²SCAN+rVV10 relaxation in VASP, 6 runs (97 to 100 atoms): 281 to 765 s each on 16 vCPUs (AMD EPYC, Intel Xeon).", "r²SCAN response to a field in VASP, 4 runs (97 to 100 atoms): 1,140 to 2,340 s each on 16 vCPUs (AMD EPYC, Intel Xeon).", "r²SCAN+rVV10 force constants in VASP, 4 runs (97 to 100 atoms): 478 to 1,006 s each on 16 vCPUs (AMD EPYC, Intel Xeon).", "r²SCAN+rVV10 elastic constants in VASP, 6 runs (97 to 100 atoms): 783 to 1,612 s each on 16 vCPUs (AMD EPYC, Intel Xeon).", "HSE06 levels in VASP, 4 runs (97 to 100 atoms): 208 to 294 s each on 16 vCPUs (AMD EPYC).", "r²SCAN optical spectrum in VASP, 4 runs (97 to 100 atoms): 586 to 1,017 s each on 16 vCPUs (AMD EPYC, Intel Xeon)."]}